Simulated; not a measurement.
{"formula": "C20H14Te2", "space_group": "C2/c", "property": "effective masses", "method": {"name": "r²SCAN+rVV10 without spin–orbit coupling or phonons, as the bare bands' conductivity masses, averaged over each edge's carriers at 300 K", "program": "The DFT code and BoltzTraP2 26.3.1"}, "notes": ["A carrier's mass is the harmonic mean over directions.", "The distance to the next band is the least at one k-point, among the states within 0.1 eV of the edge.", "Spin–orbit coupling on its heavy atoms can change the masses markedly.", "Values are capped at 50 mₑ. A heavier mass is only rough, and the interpolation's noise can make it far too light.", "Coordinates of k are in the reciprocal axes of the conventional cell.", "The remaining notes are on the crystal's structure and ground state.", "In a crystal of molecules, the gap in r²SCAN+rVV10 was typically 35 to 45% narrower than by G₀W₀ in our tests."], "values": {"electron_mass_mₑ": 6.4, "electron_masses_by_direction_mₑ": {"at 20° from the normal to the bc plane": 3.0, "at 20° from c": 11, "along b": 25}, "electron_density_of_states_mass_mₑ": 10, "effective_density_of_conduction_states_at_300_K_per_cm3": 8.5e+20, "conduction_bottom_at": "near k = (0.78, 0.32, −0.66)", "distance_to_the_next_conduction_band_eV": 0.0, "hole_mass_mₑ": 5.5, "hole_masses_by_direction_mₑ": {"along b": 2.8, "along [101]": 5.4, "at 8° from [10−1]": "over 50"}, "hole_density_of_states_mass_mₑ": 7.2, "effective_density_of_valence_states_at_300_K_per_cm3": 4.9e+20, "valence_top_at": "zone-boundary point k = (0.5, 0.5, −0.5)", "distance_to_the_next_valence_band_eV": 0.0}, "structure": {"cell": {"a": 15.983, "b": 7.745, "c": 14.171, "beta": 115.74}, "sites": [["C", "8f", 0.0265, 0.228, 0.4019], ["C", "8f", 0.0563, 0.3964, 0.4242], ["C", "8f", 0.0796, 0.0907, 0.4644], ["C", "8f", 0.1417, 0.4354, 0.5124], ["C", "8f", 0.1616, 0.1236, 0.5502], ["C", "8f", 0.1773, 0.3956, 0.0407], ["C", "8f", 0.1944, 0.2946, 0.5767], ["C", "8f", 0.1905, 0.0043, 0.308], ["C", "8f", 0.222, 0.1704, 0.3336], ["C", "8f", 0.2411, 0.1337, 0.8719], ["H", "8f", 0.0385, 0.2003, 0.1652], ["H", "8f", 0.0544, 0.0404, 0.9437], ["H", "8f", 0.1389, 0.2885, 0.9919], ["H", "8f", 0.1264, 0.0223, 0.7391], ["H", "8f", 0.1834, 0.279, 0.2861], ["H", "8f", 0.203, 0.0193, 0.5996], ["H", "8f", 0.2151, 0.2645, 0.8518], ["Te", "8f", 0.0318, 0.4075, 0.6752]], "relaxed_in": "r²SCAN+rVV10", "starting_structure": "a measured one from the Crystallography Open Database"}, "ground_state": {"method": "r²SCAN+rVV10", "program": "dft", "energy_above_hull_meV_per_atom": 186, "magnetic_order": "none"}, "notes_on_the_results": {"notes": ["The conduction band comes within 0.02 eV of its bottom at the zone-boundary point k = (0.5, 0.5, −0.5) too.", "Holes, whose edge lies at the zone-boundary point k = (0.5, 0.5, −0.5): 2.83 mₑ along b, 5.40 along [101] and 94 at 8° from [10−1], with a harmonic mean of 5.46. Their density-of-states mass, with all bands and valleys, is 7.21 mₑ. At the edge's own wavevector, the next band lies 0.11 eV lower. Among the states within 0.1 eV of the edge, that vertical distance falls to zero.", "The remaining notes are on the crystal's structure and ground state.", "Its volume ends 6% smaller than in the measured structure from which it began. The calculation leaves out thermal and zero-point expansion."], "on_the_method": {"known_error": "We have no test on crystals of molecules or on bands as narrow as its electrons' and holes', whose masses depend strongly on the functional, and whose real carriers often hop as small polarons."}}, "run_times": {"this_property": ["r²SCAN+rVV10 single point with band energies, 7 runs (72 atoms, 15 k-points): from 10 s (bands at 2 k-points) to 2.2 min (bands at 320 k-points) on 16 vCPUs, summing to 7.0 min.", "BoltzTraP2, band interpolation and Boltzmann transport (72 atoms, 11 bands, 468 irreducible k-points): 15 s on 4 vCPUs (AMD EPYC).", "Together these used 1.9 vCPU-hours."]}}